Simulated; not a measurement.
{"formula": "Cr(SO4)F", "space_group": "P-1", "property": "dielectric response", "method": {"name": "r²SCAN+U (U = 1 eV on Cr) finite displacements for the vibrations and the Born charges, by forces and Berry phases, and HSE06 perturbation theory for the electronic permittivity, at 0 K, in its magnetic order", "program": "dft", "known_error": "In our tests of this method on magnetic insulators in which HSE06 gave a value, most of them with a U, the electronic permittivity was typically 5% from the measured one (12 crystals, whose mean errors reached 10%), and the static one typically 7% (15, many measured at room temperature, whose mean errors reached 21%)."}, "notes": ["Perturbation theory here doesn't take r²SCAN with spin, so the electronic permittivity is HSE06's, on the same structure.", "The indices and the reflectance, at normal incidence, hold well below the gap and above the vibrations, and the polarisability is by Clausius and Mossotti's relation. A single permittivity is a mean over directions, and the single index and the reflectance follow from the mean electronic permittivity. The principal indices are listed lowest first, and the birefringence is their spread.", "Tensors have x along a and y in the plane of a and b, and a Born tensor is that of the atom at its site's listed position, with a row for each direction of the field. An element's sites are numbered in the structure's order.", "The listed frequencies are harmonic, at Γ and transverse, with each degenerate set given once. Stability away from Γ wasn't calculated.", "The remaining notes are on the crystal's structure and ground state.", "In our tests on oxides, the gap in r²SCAN with a U missed measured ones by 0.5 eV on average, and was about as often too wide as too narrow.", "r²SCAN+U can choose the wrong magnetic order, or give one to a crystal that really has none."], "values": {"static_permittivity": 6.21, "electronic_permittivity": 2.94, "ionic_permittivity": 3.27, "refractive_index": 1.72, "principal_refractive_indices": [1.678, 1.712, 1.755], "birefringence": 0.077, "reflectance_below_the_gap": 0.069, "electronic_polarisability_Å3_per_formula_unit": 7.69, "static_permittivity_tensor": [[6.38, 0.02, -0.3], [0.02, 5.76, 0.26], [-0.3, 0.26, 6.49]], "electronic_permittivity_tensor": [[2.98, 0, -0.11], [0, 2.9, 0.07], [-0.11, 0.07, 2.94]], "born_charges_e": [{"site": "Cr1", "mean": 3.68, "tensor": [[4.41, -0.46, -0.04], [-0.02, 2.66, -0.11], [0.16, 0.13, 3.99]]}, {"site": "Cr2", "mean": 3.65, "tensor": [[2.77, 0.02, 0.04], [0, 4.32, -0.5], [-0.34, 0.2, 3.86]]}, {"site": "S", "mean": 4.38, "tensor": [[4.54, 0.48, -0.28], [-0.21, 4.19, 1.1], [-0.07, -0.43, 4.41]]}, {"site": "O1", "mean": -1.79, "tensor": [[-1.04, 0.34, 0.26], [0.49, -2.65, -1.42], [0.27, -0.99, -1.68]]}, {"site": "O2", "mean": -1.67, "tensor": [[-2.34, -0.35, -1.01], [-0.37, -0.98, -0.35], [-1.06, -0.16, -1.68]]}, {"site": "O3", "mean": -1.76, "tensor": [[-2.78, 0.2, 1.12], [0.42, -1.01, -0.33], [1.05, -0.13, -1.5]]}, {"site": "O4", "mean": -1.63, "tensor": [[-1.25, -0.64, 0.42], [-0.47, -2.21, 0.69], [0.39, 0.94, -1.42]]}, {"site": "F", "mean": -1.2, "tensor": [[-0.72, 0.2, -0.5], [0.16, -0.84, 0.6], [-0.51, 0.6, -2.04]]}], "infrared_active_frequencies_cm-1": [137, 155, 226, 234, 251, 261, 308, 328, 370, 394, 436, 482, 516, 520, 605, 639, 673, 1042, 1077, 1100, 1102], "permittivity_that_each_adds": [0.01, 0.04, 0.13, 0.05, 0.03, 0.07, 0.52, 0.29, 0.6, 0.11, 0.11, 0.02, 0.4, 0.11, 0.04, 0.01, 0.02, 0.06, 0.17, 0.21, 0.28], "other_optical_frequencies_cm-1": [78, 135, 180, 225, 270, 286, 294, 312, 431, 498, 559, 608, 631, 653, 1052, 1102, 1114, 1195], "highest_polar_longitudinal_frequency_cm-1": 1261}, "structure": {"cell": {"a": 5.146, "b": 5.081, "c": 7.279, "alpha": 67.93, "beta": 68.33, "gamma": 83.43}, "sites": [["Cr", "1a", 0, 0, 0], ["Cr", "1g", 0, 0.5, 0.5], ["S", "2i", 0.3577, 0.0674, 0.2627], ["O", "2i", 0.2383, 0.1972, 0.4252], ["O", "2i", 0.2131, 0.1684, 0.1079], ["O", "2i", 0.3445, 0.8452, 0.8451], ["O", "2i", 0.3344, 0.7544, 0.3667], ["F", "2i", 0.0598, 0.3523, 0.7643]], "relaxed_in": "r²SCAN+U (U = 1 eV on Cr)", "starting_structure": "a calculated one from the Open Quantum Materials Database"}, "ground_state": {"method": "r²SCAN+U", "program": "dft", "energy_above_hull_meV_per_atom": 0, "magnetic_order": "antiferromagnetic"}, "notes_on_the_results": {"notes": ["Of the 3.27 that the ions add to the mean permittivity, 0.60 comes from the vibration at 370 cm⁻¹ (kinetic energy 52% Cr and 41% O), 0.52 from that at 308 cm⁻¹ (66% Cr and 28% O) and 0.40 from that at 516 cm⁻¹ (65% F and 25% Cr). The lowest vibration that adds 0.1 or more is at 226 cm⁻¹ (41% Cr, 34% O, 14% F and 11% S), and adds 0.13. The polar vibrations' mean frequency, weighted by what each adds and taken over inverse squares, is 386 cm⁻¹. That leaves out those under 226 cm⁻¹, which together add only 0.05.", "The lowest optical vibration's kinetic energy is 84% O, and the highest one's 59% O and 40% S.", "The structure's symmetry forbids piezoelectricity.", "For comparison, the crystal was relaxed again and calculated wholly in PBEsol, with a U of 2.8 eV on Cr. Its volume there is 1.2% larger. Its gap on the k-mesh is then 2.59 eV. That gives a mean electronic permittivity of 3.41 and a static one of 6.75, with the lowest vibration at 65 cm⁻¹. That relaxation, and any run in PBEsol with phonons or Berry phases, count in this record's times, but not in its values."]}, "run_times": {"this_property": ["r²SCAN+U finite-difference Γ-point phonons with their ground state (28 atoms, 40 k-points, spin-polarised): 8.5 min on 16 vCPUs (Intel Xeon).", "r²SCAN+U single point with Berry-phase polarisation, 43 runs (28 atoms, 60 k-points, spin-polarised): 16 to 76 s each on 16 vCPUs, summing to 27 min.", "HSE06 single point (28 atoms, 12 k-points, spin-polarised): 43 s on 16 vCPUs (Intel Xeon).", "HSE06 DFPT permittivity and Born charges with their ground state (28 atoms, 12 k-points, further k-points of its own for the field's response, spin-polarised): 7.3 min on 32 vCPUs (Intel Xeon).", "PBEsol+U single point, 2 runs (28 atoms, spin-polarised): 11 s (40 k-points) and 19 s (140 k-points) on 16 vCPUs (AMD EPYC).", "PBEsol+U relaxation (28 atoms, 40 k-points, spin-polarised, 10 steps): 33 s on 16 vCPUs (AMD EPYC).", "PBEsol+U single point with band energies, 2 runs (28 atoms, 140 k-points, spin-polarised): 31 s (bands at 37 k-points) and 39 s (bands at 116 k-points) on 16 vCPUs (AMD EPYC).", "PBEsol+U DFPT Γ-point phonons, permittivity and Born charges with their ground state (28 atoms, 60 k-points, further k-points of its own for the field's response, spin-polarised): 2.7 min on 16 vCPUs (Intel Xeon).", "Together these used 15 vCPU-hours."]}}